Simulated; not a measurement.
{"material": "amorphous In₅₃Zn₄₇ oxide", "family": "amorphous oxide semiconductors", "design": {"base": "Zn", "second": "In", "second_percent": 53, "third": null, "third_percent": 0, "fourth": null, "fourth_percent": 0}, "nominal_atomic_percent": {"In": 23.4, "O": 55.85, "Zn": 20.75}, "method": "One cell of this glass, which learned potentials quenched from the melt and DFT then relaxed. One cell's values scatter about the glass's. Springs kept the hot anions from pairing. So fast a quench leaves more disorder than a real glass has, and the composition may really crystallise or unmix. VASP then calculated the cells in r²SCAN+rVV10 at one k-point, without spin. A cell counts as relaxed if no force is over 0.15 eV/Å. A learned potential proposes how the ions follow a strain or a field, and directions in which it slides are pinned. That can leave one cell's modulus a fifth too high. The moduli are Voigt's averages, an upper bound. Neighbours are counted within 1.32 times the cation's usual distance to its three nearest anions, and their means are over the cations. The mean bond length averages each kind of bond's median. The formation energy is from the elements' crystals and molecules, whose runs had their own cutoff and k-meshes, with no correction. The electrons' responses are plain r²SCAN's. ε∞ is from our DFT code, by perturbation theory on a 3×3×3 mesh, with the cells as VASP had relaxed them. The ions' part of κ is VASP's, with Born charges from a finite field at one k-point. The spectrum is VASP's, of independent electrons on a 3×3×3 mesh, with the empty bands raised by HSE06's shift. Tauc's line is fitted where α is 30,000 to 200,000 per cm, and no gap is given where it ends well below the cells' lowest transitions. The index is at 633 nm, from our DFT code's ε∞, with that spectrum's dispersion.", "check_against_measurements": {"summary": "Against measurements on dense films and bulk glasses of oxides and oxynitrides, this method's mean error, and its root-mean-square error in a change, were: density 1% low and 5% (45 cases); Young's modulus 18% low and 21% (29 cases); index 1% high and 3% (34 cases); dielectric constant κ 3% low and 37% (76 cases); Tauc gap 13% low and 23% (31 cases, and 1 with no value). Over amorphous materials of all sorts, they were 1% high and 2% for 50 bond lengths, and 1% high and 13% for 53 coordination numbers. No formation energy or thermal conductivity was compared. Those cases had ε∞ from VASP's finite field at one k-point, so the index and κ with our DFT code's ε∞ haven't been compared with measurements.", "properties": {"density": {"bar": "met", "least_change_taken_as_resolved": "12%"}, "Young's modulus": {"bar": "missed, with an error in a change of 21% (23% among films), against a bar of 11% and 64% for predicting no change", "least_change_taken_as_resolved": "26%"}, "refractive index": {"bar": "missed, with an error in a change of 4.1% among films, against a bar of 3.5% and 19% for predicting no change", "least_change_taken_as_resolved": "7%"}, "dielectric constant κ": {"bar": "missed, with an error in a change of 37% (45% among films), against a bar of 15% and 90% for predicting no change", "least_change_taken_as_resolved": "57%"}, "mean bond length": {"bar": "missed, with an error in a change of 2.7% among films, against a bar of 2% and 22% for predicting no change", "least_change_taken_as_resolved": "4%"}, "mean coordination number": {"bar": "missed, with an error in a change of 13% (15% among films), against a bar of 10% and 69% for predicting no change", "least_change_taken_as_resolved": "17%"}}}, "atoms_in_the_cell": {"In": 24, "O": 57, "Zn": 21}, "density_g_per_cm3": 6.483, "youngs_modulus_gpa": 102.099, "mean_coordination": 5.022, "mean_bond_length_angstrom": 2.096, "formation_energy_ev_per_atom": -1.688, "static_dielectric_constant": 17.091, "refractive_index": 2.21, "bulk_modulus_gpa": 105.887, "shear_modulus_gpa": 38.117, "electronic_dielectric_constant": 4.529, "hse06_gap_between_levels_at_gamma_ev": 2.187, "failures": [], "structure_from_the_learned_potential": {"cubic_cell_side_angstrom": 10.906, "positions_angstrom": {"In": [[8.42, 9.902, 3.511], [5.636, 6.518, 3.319], [6.236, 1.52, 5.566], [3.825, 1.769, 2.361], [6.83, 3.56, 3.302], [9.233, 0.965, 6.159], [10.83, 5.43, 0.441], [8.156, 5.75, 9.009], [1.779, 2.967, 10.383], [7.144, 10.601, 8.722], [4.013, 3.828, 5.09], [2.631, 5.42, 8.342], [5.403, 9.36, 5.624], [2.691, 0.254, 5.163], [1.737, 8.286, 10.461], [3.99, 0.117, 10.589], [4.798, 7.019, 10.889], [4.026, 1.751, 7.822], [0.644, 0.443, 8.283], [2.931, 7.279, 5.444], [10.898, 5.548, 4.617], [8.021, 7.556, 6.176], [3.213, 8.555, 2.407], [9.836, 8.799, 9.22]], "O": [[1.74, 7.451, 8.418], [3.473, 6.645, 3.498], [3.762, 8.957, 9.986], [8.834, 5.87, 5.017], [0.906, 4.768, 9.382], [5.388, 0.699, 9.157], [1.296, 9.249, 1.751], [9.42, 7.164, 7.929], [8.103, 1.34, 10.106], [6.525, 4.08, 9.608], [4.859, 5.083, 1.001], [2.731, 2.301, 6.024], [9.824, 10.235, 7.524], [0.086, 2.121, 9.544], [4.575, 0.324, 6.228], [3.485, 3.424, 9.2], [2.491, 1.362, 0.6], [10.881, 3.474, 4.108], [1.459, 4.222, 1.138], [7.5, 1.176, 7.272], [4.072, 8.274, 6.887], [8.78, 8.244, 2.225], [8.052, 2.586, 1.996], [6.868, 6.032, 7.295], [5.218, 2.244, 3.878], [10.685, 7.454, 10.826], [9.28, 8.768, 5.059], [3.484, 9.248, 4.409], [9.006, 4.792, 10.69], [10.759, 1.698, 1.661], [4.527, 6.139, 8.95], [4.062, 10.487, 1.806], [9.674, 0.509, 4.213], [8.065, 9.335, 9.999], [5.428, 8.077, 1.846], [0.492, 4.805, 6.617], [5.209, 1.934, 0.776], [7.36, 10.422, 1.665], [10.848, 1.957, 6.918], [0.843, 7.334, 5.502], [3.344, 5.403, 6.363], [5.313, 3.12, 6.824], [2.723, 0.367, 8.707], [2.803, 7.014, 0.862], [6.934, 6.878, 10.527], [3.031, 3.697, 3.182], [0.552, 9.913, 9.841], [6.577, 10.615, 4.358], [6.494, 7.825, 4.687], [2.052, 1.061, 3.372], [7.293, 5.472, 2.408], [7.935, 2.756, 5.022], [10.65, 6.201, 2.583], [8.705, 4.004, 7.818], [1.532, 10.113, 6.548], [6.725, 8.949, 7.352], [5.787, 4.855, 4.582]], "Zn": [[5.526, 4.669, 7.954], [2.895, 9.314, 8.029], [0.299, 6.618, 7.366], [8.713, 6.52, 3.125], [1.161, 0.261, 1.726], [7.062, 1.292, 0.883], [0.994, 3.033, 5.723], [7.493, 8.529, 0.737], [7.655, 2.673, 8.808], [5.732, 10.059, 2.578], [10.893, 9.197, 5.901], [9.717, 1.766, 0.088], [10.589, 3.628, 8.158], [9.529, 2.161, 3.2], [1.209, 2.968, 2.696], [10.68, 8.09, 1.858], [4.931, 3.56, 10.653], [3.069, 5.257, 1.948], [7.946, 4.439, 6.045], [5.524, 7.478, 7.938], [7.169, 5.067, 0.543]]}}, "structure_relaxed_by_dft": {"cubic_cell_side_angstrom": 10.889, "positions_angstrom": {"In": [[8.432, 9.898, 3.497], [5.645, 6.497, 3.306], [6.241, 1.521, 5.54], [3.791, 1.762, 2.356], [6.78, 3.533, 3.235], [9.236, 0.908, 6.145], [10.832, 5.417, 0.437], [8.142, 5.724, 8.987], [1.769, 2.95, 10.365], [7.173, 10.589, 8.705], [4.014, 3.822, 5.092], [2.614, 5.405, 8.315], [5.396, 9.353, 5.621], [2.678, 0.261, 5.159], [1.751, 8.268, 10.447], [3.99, 0.111, 10.568], [4.813, 6.983, 10.884], [4.032, 1.743, 7.809], [0.626, 0.455, 8.311], [2.928, 7.275, 5.432], [10.883, 5.537, 4.624], [8.0, 7.545, 6.173], [3.226, 8.55, 2.399], [9.813, 8.775, 9.247]], "O": [[1.741, 7.445, 8.403], [3.485, 6.638, 3.492], [3.779, 8.931, 9.977], [8.827, 5.881, 5.014], [0.911, 4.76, 9.369], [5.392, 0.683, 9.138], [1.304, 9.239, 1.749], [9.397, 7.153, 7.93], [8.086, 1.341, 10.053], [6.521, 4.06, 9.591], [4.861, 5.062, 1.04], [2.734, 2.305, 6.034], [9.781, 10.222, 7.567], [0.054, 2.135, 9.544], [4.57, 0.333, 6.211], [3.481, 3.413, 9.178], [2.481, 1.35, 0.601], [10.853, 3.482, 4.112], [1.476, 4.211, 1.137], [7.495, 1.174, 7.23], [4.06, 8.27, 6.877], [8.782, 8.229, 2.242], [8.041, 2.606, 1.912], [6.842, 6.031, 7.28], [5.196, 2.222, 3.858], [10.674, 7.432, 10.809], [9.238, 8.813, 5.102], [3.477, 9.247, 4.4], [9.035, 4.714, 10.646], [10.724, 1.735, 1.667], [4.501, 6.124, 8.952], [4.069, 10.469, 1.798], [9.685, 0.519, 4.188], [8.026, 9.296, 10.003], [5.456, 8.065, 1.831], [0.525, 4.803, 6.616], [5.191, 1.945, 0.786], [7.367, 10.417, 1.669], [10.823, 1.94, 6.911], [0.84, 7.33, 5.481], [3.359, 5.402, 6.354], [5.326, 3.113, 6.809], [2.715, 0.381, 8.71], [2.811, 6.999, 0.863], [6.944, 6.817, 10.515], [3.014, 3.691, 3.209], [0.566, 9.887, 9.838], [6.593, 10.599, 4.36], [6.474, 7.815, 4.675], [2.029, 1.053, 3.37], [7.294, 5.448, 2.397], [7.927, 2.756, 4.934], [10.659, 6.176, 2.578], [8.679, 4.009, 7.763], [1.517, 10.113, 6.555], [6.715, 8.941, 7.342], [5.798, 4.833, 4.574]], "Zn": [[5.502, 4.669, 7.944], [2.877, 9.306, 8.015], [0.287, 6.621, 7.36], [8.715, 6.492, 3.111], [1.105, 0.269, 1.722], [7.032, 1.268, 0.833], [0.99, 3.011, 5.716], [7.466, 8.488, 0.761], [7.62, 2.657, 8.728], [5.735, 10.059, 2.593], [10.882, 9.168, 5.917], [9.625, 1.946, 0.124], [10.554, 3.625, 8.134], [9.474, 2.2, 3.223], [1.189, 2.963, 2.697], [10.68, 8.071, 1.864], [4.918, 3.563, 10.633], [3.052, 5.244, 1.961], [7.874, 4.438, 5.99], [5.5, 7.47, 7.932], [7.208, 4.985, 0.54]]}}, "run_times": ["melt and quench on the learned potential PET-MAD-S 1.6, 2 runs (102 atoms): 9,605 to 13,929 s each on 4 vCPUs (AMD EPYC).", "r²SCAN response to a field in our DFT code, 4 runs (102 to 104 atoms): 31 to 33 s each on one H100."]}